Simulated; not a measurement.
{"material": "ZnO with Mg on 33.3% of the cation sites, as a (0001) film at -2% biaxial strain", "wanted": "its permittivity, stiffness and piezoelectric constants", "series": ["ZnO with n Mg on cation sites, in a cell of 48 formula units, as a film at -2% strain: the number n changes", "ZnO with 16 Mg on cation sites, in a cell of 48 formula units, as a film: the strain changes"], "method": "Plane-wave PAW DFT in our DFT code, at 0 K, in a neutral periodic cell of 48 formula units, Zn32Mg16O48, with a smooth cutoff centred at 570 eV (510 in HSE06). Structures were searched with the learned potential PET-MAD, and relaxed on the forces of r²SCAN+rVV10. The cations are in one fixed quasi-random arrangement. The film is a bulk cell with no surfaces, whose plane is held at this strain from the same composition's stress-free wurtzite phase (positive is tensile). Its height is free. Values in r²SCAN, PBEsol and LDA are each relaxed again in that functional, on its own lattice. Gaps are between the last filled and the first empty level on four k-points that include Γ, after a search for lower electronic states, and HSE06's are on the r²SCAN+rVV10 structures. Optical permittivities and Born charges are by perturbation theory, on k-points that our DFT code refines. The ions' harmonic response, the stiffness and the Berry phases are by finite differences on a shifted 2×2×2 k-mesh.", "definitions": "Permittivities are relative and at fixed strain, stiffnesses are at fixed field, and piezoelectric constants are the proper ones. All are those of one domain, with no part from moving walls, hopping defects or a change of phase. Axis 3 is c, from a cation to the anion that it bonds along c, and the tensors are averaged about it. d33f = e33/C33 and e31f = e31 − e33·C13/C33 are a clamped film's, kt² = e33²/(e33² + ε₀·ε33·C33), and the sound speed is the longitudinal one at open circuit. Stiffnesses are the slopes of the stress in the strained state, and C13 is that of σ3. The effective polar frequency is that at which one vibration with all the Born charges' strength would give the ions' part of the permittivity. The shifts are means along axis 3, for a field or a strain along it, and linearity is tested only there. Coordinations are Hoppe's effective ones.", "known_errors": ["Mean errors of r²SCAN+rVV10 against measurements at room temperature, with marks that were set beforehand: undoped wurtzites' stiffness, 5% on 15 values (mark 10%); undoped wurtzites' piezoelectric constants, 17% on 6 values (mark 20%); undoped wurtzites' static permittivity, 8% on 5 values (mark 15%); d33 in wurtzite alloys other than AlScN, 57% on 4 values (mark 30%), which misses; their gain in d33, 37% on 6 changes with doping (mark 50%); wurtzites' optical permittivity, 12% on 11 values (mark 10%) and 37% on 5 changes with doping (mark 50%), which misses.", "For ZnO and its alloys alone, the sizes were off by these amounts: static permittivity +12 to +18% (2 values); constants e +9 to +43% (3 values); constants d +71 to +122% (2 values); stiffness −19 to +14% (5 values); optical permittivity +13 to +20% (7 values).", "Most alloys' measured values are films' or resonators', and laboratories differ by up to about half, so that error may not all be the method's. Strained films, GaN's piezoelectric constants and hosts other than AlN, GaN and ZnO weren't checked against measurements.", "Against denser k-meshes, in three alloys, the semilocal permittivities, stiffnesses and e33 moved by 0.2% at most, and the shears' e by under 2%.", "In 8 polar cells VASP, along our DFT code's patterns of shifts, differed on average by 12.6% in the ions' part of ε33, 1.2% in e33 and 0.3% in C33.", "In 12 nitride alloys, the standard deviation between two or three quasi-random arrangements was 0 to 8% in e33, 1 to 12% in d33f and 0 to 5% in ε33."], "phases": {"wurtzite": {"static_permittivity_33": {"r²SCAN+rVV10": 7.74, "r²SCAN": 7.84, "PBEsol": 8.51, "LDA": 8.01}, "static_permittivity_11": {"r²SCAN+rVV10": 7.06, "r²SCAN": 7.11, "PBEsol": 7.76, "LDA": 7.37}, "optical_permittivity_33": {"r²SCAN+rVV10": 3.75, "r²SCAN": 3.72, "PBEsol": 4.21, "LDA": 4.11}, "optical_permittivity_11": {"r²SCAN+rVV10": 3.64, "r²SCAN": 3.61, "PBEsol": 4.07, "LDA": 3.98}, "e33_C_per_m2": {"r²SCAN+rVV10": 1.15, "r²SCAN": 1.11, "PBEsol": 1.1, "LDA": 1.16}, "e31_C_per_m2": {"r²SCAN+rVV10": -0.74, "r²SCAN": -0.73, "PBEsol": -0.73, "LDA": -0.76}, "e15_C_per_m2": {"r²SCAN+rVV10": -0.58, "r²SCAN": -0.56, "PBEsol": -0.56, "LDA": -0.6}, "d33f_pm_per_V": {"r²SCAN+rVV10": 4.74, "r²SCAN": 4.58, "PBEsol": 4.71, "LDA": 4.59}, "e31f_C_per_m2": {"r²SCAN+rVV10": -1.29, "r²SCAN": -1.24, "PBEsol": -1.25, "LDA": -1.32}, "thickness_coupling_kt2_percent": {"r²SCAN+rVV10": 7.4, "r²SCAN": 6.8, "PBEsol": 6.4, "LDA": 7.0}, "C33_GPa": {"r²SCAN+rVV10": 243, "r²SCAN": 242, "PBEsol": 233, "LDA": 254}, "C11_GPa": {"r²SCAN+rVV10": 214, "r²SCAN": 214, "PBEsol": 203, "LDA": 219}, "C12_GPa": {"r²SCAN+rVV10": 132, "r²SCAN": 129, "PBEsol": 124, "LDA": 137}, "C13_GPa": {"r²SCAN+rVV10": 116, "r²SCAN": 111, "PBEsol": 108, "LDA": 121}, "C44_GPa": {"r²SCAN+rVV10": 36, "r²SCAN": 37, "PBEsol": 35, "LDA": 36}, "sound_speed_along_c_km_per_s": {"r²SCAN+rVV10": 7.33, "r²SCAN": 7.3, "PBEsol": 7.16, "LDA": 7.36}, "gap_eV": {"r²SCAN+rVV10": 2.01, "r²SCAN": 2.05, "PBEsol": 1.46, "LDA": 1.57, "HSE06": 3.32}, "lattice_constants_A": {"r²SCAN+rVV10": [3.174, 5.266], "r²SCAN": [3.182, 5.278], "PBEsol": [3.18, 5.284], "LDA": [3.14, 5.225]}, "what_explains_them_in_r²SCAN+rVV10": {"c_over_a": 1.659, "mean_u": 0.3727, "least_and_most_buckling_of_a_column_A": [0.67, 0.67], "volume_per_cation_site_A3": 22.97, "density_g_per_cm3": 4.893, "by_element": {"Zn": {"coordination": 4.0, "bond_A": 1.958, "bader_charge_e": 1.28, "born_charge_11_33_e": [1.99, 2.08], "shift_against_O_pm_per_MV_per_cm": 0.26, "shift_against_O_pm_per_percent_of_strain": 1.19}, "Mg": {"coordination": 4.0, "bond_A": 1.946, "bader_charge_e": 1.73, "born_charge_11_33_e": [1.89, 1.95], "shift_against_O_pm_per_MV_per_cm": 0.21, "shift_against_O_pm_per_percent_of_strain": 1.2}, "O": {"coordination": 4.0, "bond_A": 1.954, "bader_charge_e": -1.43, "born_charge_11_33_e": [-1.95, -2.03]}}, "mean_stress_in_the_plane_GPa": -4.5, "effective_polar_frequency_11_33_per_cm": [454, 437], "ions'_part_of_the_permittivity_33": {"linear": 3.99, "between fields of ±1 MV/cm": 3.99}, "with_the_ions_clamped": {"e33_C_per_m2": -0.54, "C33_GPa": 327}, "ions'_part_of_e33_C_per_m2": {"linear": 1.7, "between strains of ±0.5%": 1.7}}}}, "changes": {"from": "ZnO with Mg on 33.3% of the cation sites, as a (0001) film at 0% biaxial strain", "the wurtzite phase's static permittivity along c": {"r²SCAN+rVV10": -0.48, "r²SCAN": -0.47, "PBEsol": -0.51, "LDA": -0.48, "methods_agree_on_the_sign": "yes"}, "the wurtzite phase's e33, in C/m²": {"r²SCAN+rVV10": -0.3, "r²SCAN": -0.28, "PBEsol": -0.28, "LDA": -0.29, "methods_agree_on_the_sign": "yes"}, "the wurtzite phase's d33 with its plane clamped, in pm/V": {"r²SCAN+rVV10": -2.6, "r²SCAN": -2.47, "PBEsol": -2.55, "LDA": -2.43, "methods_agree_on_the_sign": "yes"}, "the wurtzite phase's thickness coupling kt², in %": {"r²SCAN+rVV10": -5.3, "r²SCAN": -5.0, "PBEsol": -4.7, "LDA": -4.9, "methods_agree_on_the_sign": "yes"}, "the wurtzite phase's C33, in GPa": {"r²SCAN+rVV10": 46, "r²SCAN": 45, "PBEsol": 43, "LDA": 48, "methods_agree_on_the_sign": "yes"}}, "r²SCAN+rVV10_structure_of_the_wurtzite_phase": {"cell_A": [[9.522, 0.0, 0.0], [0.0, 10.995, 0.0], [0.0, 0.0, 10.532]], "fractional_positions": {"Zn": "0.0002 0.0000 0.9981; 0.1692 0.2490 0.9996; 0.0000 0.1655 0.2485; 0.0001 0.0002 0.4990; 0.1657 0.2519 0.4999; 0.0000 0.1681 0.7493; 0.1693 0.4171 0.7507; 0.9990 0.6656 0.2489; 0.1661 0.9161 0.2513; 0.9994 0.4986 0.5004; 0.0008 0.6673 0.7519; 0.1666 0.9161 0.7503; 0.3337 0.1665 0.2521; 0.5007 0.4162 0.2512; 0.5011 0.2502 0.5017; 0.3358 0.5010 0.0023; 0.4989 0.7507 0.0004; 0.5007 0.9171 0.2503; 0.4993 0.7491 0.5002; 0.4991 0.9160 0.7512; 0.8322 0.2492 0.9995; 0.6664 0.1653 0.2504; 0.6668 0.9986 0.5007; 0.8330 0.2502 0.5000; 0.6663 0.1674 0.7508; 0.8335 0.4175 0.7512; 0.6645 0.5001 0.0009; 0.8333 0.9155 0.2496; 0.6687 0.5003 0.5006; 0.8322 0.7486 0.5005; 0.6668 0.6674 0.7506; 0.8344 0.9177 0.7503", "Mg": "0.1663 0.4161 0.2487; 0.0004 0.4992 0.9988; 0.1656 0.7501 0.9999; 0.1643 0.7501 0.4995; 0.3319 0.0008 0.9997; 0.4994 0.2518 0.9997; 0.3332 0.0000 0.4994; 0.3329 0.1657 0.7495; 0.5008 0.4177 0.7489; 0.3335 0.6682 0.2507; 0.3331 0.5000 0.5000; 0.3327 0.6664 0.7505; 0.6680 0.0001 0.9978; 0.8329 0.4161 0.2482; 0.8344 0.7500 0.9978; 0.6667 0.6678 0.2486", "O": "0.9999 0.9991 0.1850; 0.1671 0.2499 0.1863; 0.9999 0.1669 0.4353; 0.1675 0.4177 0.4346; 0.0005 0.0009 0.6856; 0.1678 0.2502 0.6865; 0.0004 0.1673 0.9358; 0.1677 0.4170 0.9377; 0.9998 0.4979 0.1847; 0.1670 0.7493 0.1858; 0.9994 0.6660 0.4360; 0.1674 0.9162 0.4374; 0.0010 0.4999 0.6871; 0.1674 0.7494 0.6855; 0.0003 0.6658 0.9382; 0.1675 0.9159 0.9369; 0.3330 0.0000 0.1858; 0.5000 0.2499 0.1855; 0.3335 0.1665 0.4383; 0.5000 0.4171 0.4381; 0.3332 0.0003 0.6853; 0.4987 0.2508 0.6885; 0.3356 0.1660 0.9352; 0.4997 0.4166 0.9347; 0.3329 0.5010 0.1891; 0.4998 0.7497 0.1873; 0.3308 0.6664 0.4368; 0.4992 0.9167 0.4368; 0.3353 0.5011 0.6857; 0.4990 0.7494 0.6870; 0.3318 0.6676 0.9363; 0.4995 0.9184 0.9379; 0.6671 0.9995 0.1838; 0.8329 0.2498 0.1862; 0.6666 0.1657 0.4366; 0.8335 0.4162 0.4340; 0.6664 0.0001 0.6872; 0.8328 0.2508 0.6861; 0.6647 0.1666 0.9373; 0.8332 0.4170 0.9376; 0.6672 0.5009 0.1875; 0.8326 0.7492 0.1837; 0.6660 0.6666 0.4344; 0.8334 0.9159 0.4359; 0.6670 0.5006 0.6867; 0.8339 0.7504 0.6869; 0.6669 0.6675 0.9373; 0.8330 0.9161 0.9363"}}, "run_times": ["one phase's search with PET-MAD, and its r²SCAN+rVV10 relaxations in our DFT code (96 atoms): 125 s on 4 vCPUs (AMD EPYC).", "one phase's search with PET-MAD, and its r²SCAN+rVV10 relaxations in our DFT code (96 atoms): 111 s on 8 vCPUs (AMD EPYC).", "one phase's r²SCAN+rVV10 relaxations in our DFT code as a clamped film, with starts and steps from PET-MAD (96 atoms): 108 s on 8 vCPUs (AMD EPYC).", "r²SCAN+rVV10 relaxations and responses to fields and strains, for 1 phase, in our DFT code (96 atoms): 106 s on one H200.", "the phases relaxed again in r²SCAN, in our DFT code, with steps from PET-MAD (96 atoms): 81 s on 8 vCPUs (AMD EPYC).", "r²SCAN relaxations and responses to fields and strains, for 1 phase, in our DFT code (96 atoms): 67 s on one H200.", "the phases relaxed again in PBEsol, in our DFT code, with steps from PET-MAD (96 atoms): 79 s on 8 vCPUs (AMD EPYC).", "PBEsol relaxations and responses to fields and strains, for 1 phase, in our DFT code (96 atoms): 69 s on one H200.", "the phases relaxed again in LDA, in our DFT code, with steps from PET-MAD (96 atoms): 76 s on 8 vCPUs (AMD EPYC).", "LDA relaxations and responses to fields and strains, for 1 phase, in our DFT code (96 atoms): 55 s on one H200.", "HSE06 single points in our DFT code, with a search for lower electronic states (96 atoms): 12 s on one H200."]}